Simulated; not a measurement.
{"formula": "TiVSn", "space_group": "I4/mmm", "property": "magnetic ordering temperature, exchange couplings and magnons", "method": {"name": "r²SCAN linear response, with a classical Monte Carlo", "program": "The DFT code and UppASD 6.0.2"}, "notes": ["The spins are turned slightly, with all the electrons free to relax, and the energy is mapped on E = −Σ J e·e over pairs of unit vectors, so a positive J favours parallel spins.", "The model leaves out anisotropy, which can hold a collinear order against a small gain.", "The Curie–Weiss temperature is much rougher than an ordering temperature, and can have the wrong sign where couplings compete.", "A coupling's neighbours are the number of such pairs that an atom of its first site has, on average.", "The values leave out spin–orbit coupling.", "The remaining notes are on the crystal's structure and ground state.", "r²SCAN's large moments on V made several metals' volumes over 5% too large in our tests."], "caution": "Some of these results are doubtful; see the notes after them.", "values": {"neel_temperature_K": 607, "mean_field_temperature_K": 1170, "curie_weiss_temperature_K": -1750, "model_keeps_the_order": false, "magnon_bandwidth_meV": null, "mean_spins_with_what_they_induce_μB": {"V": 1.25}, "chief_couplings": [{"pair": "V–V", "distance_Å": 2.73, "neighbours": 4, "spins": "opposed", "J_meV": -88.7}, {"pair": "V–V", "distance_Å": 3.86, "neighbours": 4, "spins": "parallel", "J_meV": -26.2}, {"pair": "V–V", "distance_Å": 5.46, "neighbours": 4, "spins": "parallel", "J_meV": 6.7}, {"pair": "V–V", "distance_Å": 6.1, "neighbours": 8, "spins": "opposed", "J_meV": -2.7}, {"pair": "V–V", "distance_Å": 9.11, "neighbours": 8, "spins": "parallel", "J_meV": -1.3}]}, "structure": {"cell": {"a": 3.86, "c": 14.596}, "sites": [["Ti", "4e", 0, 0, 0.1694], ["V", "4c", 0, 0.5, 0], ["Sn", "4e", 0, 0, 0.361]], "relaxed_in": "r²SCAN", "starting_structure": "a calculated one from the Alexandria database"}, "ground_state": {"method": "r²SCAN", "program": "dft", "energy_above_hull_meV_per_atom": 110, "magnetic_order": "antiferromagnetic"}, "notes_on_the_results": {"notes": ["The state that began with all its spins parallel has lost its moments, and lies 75 meV per spin above this order in r²SCAN, which is far less than parallel spins do in the model. So its spins don't follow the model, and none of these values can be relied on.", "In this calculation it is a metal.", "All of one atom's couplings add up to: V +299 meV. In such a sum each counts as positive where it favours this order. The model fades them out between 12 and 24 Å, and each sum is of the faded ones, though the chief couplings are given whole. In the model, parallel spins lie 375 meV per spin above this order, with the structure held.", "Cooled in UppASD, the model ends in another collinear order, 1.5 meV per spin below this order. That gain is 1.0% of the cooled state's energy. In that state the V–V pairs at 9.11 Å that are parallel in this order have a mean cosine of −1.00, and the V–V pairs at 9.51 Å that are opposed in this order have a mean cosine of +1.00.", "In a classical Monte Carlo (UppASD) the cooled state orders at 607 K, against 1170 K in mean field. That state isn't the collinear order that was calculated, but is nearly level with it and has no net moment either, so its temperatures are taken for the crystal's. In one direction its order has next to no stiffness, since its layers or chains are hardly coupled or since couplings cancel, and a lone layer or chain of such spins never quite orders. So the Monte Carlo's figure is only an estimate: the temperature at which the order spreads across the finite sample that was simulated, or across one of its layers. Whether and where the real crystal orders would depend on its anisotropy and on quantum fluctuations, which are left out. Couplings that oppose this order cancel 34% of those that favour it. The Monte Carlo's figure is sensitive to errors in that share.", "The response is on a k-mesh of 400 points, with a smearing of 0.1 eV.", "A metal's distant couplings converge slowly. In our test on 142 metals of up to 16 atoms, by the force theorem, a k-mesh 1.5 times as fine, with the couplings faded out by 36 Å, changed the mean-field temperature by a median 1%. It changed those stiffnesses and magnon speeds that we would give as values by a median 3%, and one in ten by over 14%, and it reversed the order's stability against small turns in 9 of the metals.", "The remaining notes are on the crystal's structure and ground state.", "Only some starts reach its moments, and DFT often gives such a metal moments that the real one lacks, so this one's may not be real."]}, "run_times": {"this_property": ["r²SCAN single point (12 atoms, 64 k-points, spin-polarised, light settings): 15 s on 4 vCPUs (Intel Xeon).", "r²SCAN single point with exchange couplings (12 atoms, 400 k-points, spin-polarised): 9.0 min on 8 vCPUs (Intel Xeon).", "UppASD, classical Heisenberg Monte Carlo temperature scan with the model's ground state (4 spins and 2,092 couplings per cell, supercells of some thousands of spins): 10 min on 4 vCPUs (Intel Xeon).", "Together these used 1.9 vCPU-hours."]}}